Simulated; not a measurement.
{"formula": "CrAsO4", "space_group": "Imma", "property": "Bader charges", "method": {"name": "r²SCAN+U (U = 1 eV on Cr), with Bader's analysis of the density", "program": "our DFT code", "known_error": "In our tests on over 100 crystals, our DFT code's and VASP's mean charges of an element differed by 0.01 e in the median, and by about 0.3 e at most, in perchlorates, where our DFT code's match a calculation with all the electrons."}, "notes": ["Sites are numbered by element in the order of the structure's list, and are given only where an element's atoms differ by 0.05 e or more.", "A Bader charge is not an oxidation state: in a salt it's usually smaller, and in an alloy it also counts how the atoms share the space.", "Our own script averages the atoms' charges, and gives any maximum of the density on a bond between two like atoms of a non-metal or metalloid to those atoms.", "The remaining notes are on the crystal's structure and ground state.", "A real form can lie above another if it is made at high pressure or temperature. DFT can also misrank two forms, as r²SCAN puts rutile above anatase, and hcp Co above bcc.", "In our tests on oxides, the gap in r²SCAN with a U missed measured ones by 0.5 eV on average, and was about as often too wide as too narrow.", "r²SCAN+U can choose the wrong magnetic order, or give one to a crystal that really has none."], "caution": "The crystal's structure or ground state is in some doubt; see the notes after the results.", "structure": {"cell": {"a": 10.622, "b": 13.338, "c": 6.499}, "sites": [["Cr", "4a", 0, 0, 0], ["Cr", "8g", 0.25, 0.1357, 0.25], ["As", "4e", 0, 0.25, 0.061], ["As", "8g", 0.25, 0.5742, 0.25], ["O", "8h", 0, 0.144, 0.9248], ["O", "8i", 0.1287, 0.25, 0.2199], ["O", "16j", 0.1357, 0.0184, 0.2078], ["O", "16j", 0.2146, 0.1414, 0.5452]], "relaxed_in": "r²SCAN+U (U = 1 eV on Cr)", "starting_structure": "a calculated one from the Materials Project"}, "values": {"mean_charges_e": {"Cr": 1.95, "As": 2.84, "O": -1.2}, "charges_of_unlike_sites_e": {"As1": 2.87, "As2": 2.82}, "mean_basin_volumes_Å3": {"Cr": 7.8, "As": 7.6, "O": 14.4}}, "ground_state": {"method": "r²SCAN+U", "program": "our DFT code", "energy_above_hull_meV_per_atom": 17, "magnetic_order": "ferrimagnetic", "kind_of_order_is_decided_in_this_method": false}, "notes_on_the_results": {"notes": ["The basins leave out 5% of the cell, where the density is under 0.001 electrons per bohr³.", "The remaining notes are on the crystal's structure and ground state.", "The crystal lies 17 meV per atom above another structure of this formula, one from our own calculations in space group Pbcn.", "The magnetic order is undecided, since the lowest states are too close to rank with confidence.", "The gap depends on the order: in r²SCAN+U and on the same k-points, another state, with opposed spins and no net moment, has a gap that is 0.16 eV narrower."]}, "run_times": {"this_property": ["Our DFT code, r²SCAN+U single point with Bader charges (36 atoms, 96 k-points, spin-polarised): 85 s on 16 vCPUs (AMD EPYC)."]}}